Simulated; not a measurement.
{"step": "Co(CH2CHCH)* → Co* + CH2CHCH*", "face": "CoSi₂(111)", "about": "Part of a network of reactions for the thermal atomic layer deposition of CoSi2 on itself. The slab was cut from the crystal at rev-vdW-DF2's lattice (a = 5.349 Å), and is 10.7 Å thick, with its lowest 50% of atoms held and Si outermost. In rev-vdW-DF2 it had the lowest surface energy of 18 endings of 9 low-index faces that aren't polar, each in its smallest cell, at chemical potentials midway between those of the film's equilibria with its two neighbouring solids. In rev-vdW-DF2's tests of this slab with Cl, CO and an adatom, a finer k-mesh than the energies' moved an energy of adsorption by up to 0.02 eV (1.6%), a wider cell (where the site was the same) by 0.01 eV (1.2%), and more held layers by 0.09 eV (7.5%), where the percentages are of those energies' mean size.", "method": "Plane-wave PAW DFT in our DFT code. rev-vdW-DF2 made the structures and vibrations, from starts that learned potentials proposed, and r²SCAN+rVV10, optB88-vdW and RPBE are single points on those structures. optB88-vdW is close kin to rev-vdW-DF2, so their agreement shows little, and RPBE has no dispersion, so it binds large fragments too weakly. A star marks what is adsorbed. Each fragment is alone in its cell on a clean face, where a film that grows is crowded and rough. Energies are electronic, with no zero-point energy unless they say so. The slab is Co36Si72, with its lowest 54 atoms held, in a cell of 1.12 nm² by 27.5 Å, with a dipole correction. Its k-mesh is 2×2 shifted for structures and 3×3 shifted for energies, which are extrapolated from a Gaussian smearing of 0.2 eV. Each energy had a search for lower electronic states. rev-vdW-DF2's also tested for a magnet, and the other methods have spin only where it found one. Wavenumbers are with the slab held still, so by the reduced mass the stretch of a bond to one of its atoms is too low, by up to about half where that atom is much the lighter. Reactants and products are each at their lowest found, and apart, from runs that aren't among those timed here. Atoms count as bonded within 1.22 times the sum of their covalent radii plus 0.1 Å, and hollows of different stacking aren't told apart.", "search": "The learned potential PET-MAD began 32 scans, and refined the lowest, which it also tried at 24 other places. Another learned potential climbed from 32 copies of the lowest tops. DFT tried 2 of the lowest paths, and a lower one may exist. Moves between sites and conformers are taken to be faster than the step. One calculator jumped between all these structures, which is the likely cause of any warning on its trajectory's energy.", "known_errors": ["Against 15 barriers of small molecules on Ru, Rh, Ir and NiAl, derived from measurements (three are those of functionals that match molecular beams, one of them RPBE), the mean absolute error was 0.41 eV (46% of the mean size) in rev-vdW-DF2, 0.50 (55%) in r²SCAN+rVV10, 0.35 (39%) in optB88-vdW and 0.16 (18%) in RPBE. On average rev-vdW-DF2 put the 7 from the gas 0.56 eV (77%) too low, the 5 splittings on the surface 0.29 eV (31%) too low and the 3 recombinations 0.28 eV (22%) too high. In rev-vdW-DF2, 29 differences between them of over 0.2 eV (0.87 on average) were 58% off, and 86% had the right sign. So rev-vdW-DF2 missed our pass mark (0.2 eV and 25%, with differences under 50% off and 85% right in sign). RPBE met it. Trends between faces are barely tested. No measured case had a halogen, a precursor or a large ligand, or was on Mo or a silicide.", "In all 26 whole reactions that were checked against tabulated enthalpies (of metal halides, carbonyls and RuO₄), all four methods put the way from the gaseous precursor to the film too far uphill, by a mean 1.6 to 1.9 eV a molecule (47% to 57% of the mean size). Their spread doesn't show this error, and how it's shared among the steps is unknown.", "A random 162 steps were searched again on PET-MAD alone, about three times as hard and from another seed. In rev-vdW-DF2 its top was over 0.1 eV lower (about 14% of a typical barrier) in 24, and that much higher in 11. Only 10 of the lower ones were converged saddles that lead to the products, and those were at most 0.5 eV lower.", "As a test of the program alone, VASP made r²SCAN+rVV10 single points on the same structures for 1099 steps of smaller fragments without spin. Its barriers differed from our DFT code's by a mean 0.004 eV (0.6% of their mean size), and by at most 0.03."], "outcome": "The top is a saddle that was converged on DFT's forces, with a negative curvature along its mode. DFT relaxations from its two sides gave the structures before and after it. Those could stop at 0.05 eV/Å, so either may be a shelf and no true minimum.", "top_above_the_reactants_eV": {"rev-vdW-DF2": 0.71, "r²SCAN+rVV10": 0.56, "optB88-vdW": 0.65, "RPBE": 0.63, "range": "0.15 eV, 24% of their mean size (0.15 eV without RPBE)"}, "reaction_energy_eV": {"rev-vdW-DF2": 0.04, "r²SCAN+rVV10": -0.27, "optB88-vdW": 0.06, "RPBE": 0.12, "range": "0.39 eV, 318% of their mean size (0.33 eV without RPBE)", "signs": "differ"}, "rates": {"about": "By transition-state theory, at kT/h over the highest in free energy of the top and the two sides, with no tunnelling, diffusion or count of equivalent paths. Where two fragments meet, a constant is per site, and is to be multiplied by both coverages. The adsorbate's atoms vibrate harmonically on a rigid slab, with imaginary modes and those under 50 cm⁻¹ raised to that, which understates the entropy of what is loosely bound.", "°C": [200, 300, 400], "forward": {"rev-vdW-DF2_zero_point_change_to_the_top_eV": -0.03, "rev-vdW-DF2_prefactor_over_the_top_at_300_°C_per_s": "8.8e+12", "log10_rate_constant_per_s": {"rev-vdW-DF2": [5.7, 7.0, 7.9], "r²SCAN+rVV10": [7.3, 8.3, 9.0], "optB88-vdW": [6.2, 7.4, 8.3], "RPBE": [6.5, 7.6, 8.5], "range": [1.6, 1.3, 1.1], "range_without_RPBE": [1.6, 1.3, 1.1]}}, "backward": {"rev-vdW-DF2_zero_point_change_to_the_top_eV": -0.03, "rev-vdW-DF2_prefactor_over_the_top_at_300_°C_per_s": "2.1e+13", "log10_rate_constant_per_s": {"rev-vdW-DF2": [6.5, 7.7, 8.6], "r²SCAN+rVV10": [4.8, 6.3, 7.4], "optB88-vdW": [7.2, 8.3, 9.1], "RPBE": [8.1, 9.1, 9.8], "range": [3.3, 2.8, 2.4], "range_without_RPBE": [2.4, 2.0, 1.7]}}}, "in_rev-vdW-DF2": {"apart": {"Co(CH2CHCH)*": "Co to 3 Co and 4 Si; C to 1 Si", "Co*": "Co to 3 Co and 4 Si", "CH2CHCH*": "C to 1 Co and 1 Si; C to 1 Co; C to 1 Si"}, "along_the_path": {"before": {"eV_against_the_top_on_the_structures_mesh": -0.53, "parting_Co1–C4_Å": 2.22, "bonded": "Co to 3 Co and 4 Si; C to 1 Co and 1 Si"}, "top": {"eV_against_the_top_on_the_structures_mesh": 0.0, "parting_Co1–C4_Å": 3.26, "bonded": "Co to 3 Co and 4 Si; C to 1 Co and 1 Si"}, "after": {"eV_against_the_top_on_the_structures_mesh": -0.01, "parting_Co1–C4_Å": 3.54, "bonded": "Co to 3 Co and 4 Si; C to 1 Co and 1 Si"}}, "at_the_top": {"bonds_to_the_slab_Å": {"Co1–Si(s)": [2.21, 2.26, 2.33, 2.33], "Co1–Co(s)": [2.51, 2.51, 2.54], "C2–Si(s)": [1.85], "C2–Co(s)": [2.14]}, "own_bonds_Å": {"C2–H3": 1.1, "C2–C4": 1.45, "C4–H5": 1.1, "C4–C6": 1.35, "C6–H7": 1.09, "C6–H8": 1.09}, "bader_charge_e": -1.02, "bader_charges_e": {"Co1": -0.19, "C2": -0.84, "H3": 0.02, "C4": -0.03, "H5": 0.02, "C6": -0.07, "H7": 0.03, "H8": 0.03}, "work_function_eV": {"clean": 5.15, "with_it": 4.79}, "d_band_centre_of_the_bonded_atoms_when_clean_eV": -1.26, "moment_of_the_cell_μB": 0.86, "largest_move_of_a_slab_atom_Å": 0.22, "wavenumbers_cm-1": "24i 72 185 191 215 221 239 301 330 643 648 846 866 956 987 1133 1202 1273 1401 1558 2940 3007 3045 3139", "structure_Å": "Co1 0.00 0.00 0.66; C2 -2.64 -1.84 1.34; H3 -2.09 -2.74 1.67; C4 -2.67 -0.79 2.34; H5 -3.38 0.03 2.18; C6 -1.89 -0.77 3.44; H7 -1.94 0.05 4.15; H8 -1.18 -1.58 3.65; Si(s) -0.10 -0.07 -1.55; Co(s) -1.92 -1.14 -0.55; Co(s) 1.85 -1.10 -0.64; Co(s) -0.03 2.13 -0.66; Si(s) 0.02 -2.27 0.12; Si(s) -1.94 1.13 0.06; Si(s) 1.91 1.11 0.20; Si(s) -3.92 -2.27 0.07"}}, "run_times": ["a search for a fragment's poses with the learned potential PET-MAD (116 atoms): 721 s on 16 vCPUs (AMD EPYC).", "a search for a step's saddles with the learned potential PET-MAD (116 atoms): 3,897 s on 16 vCPUs (AMD EPYC).", "rev-vdW-DF2 search for a saddle and its ends in our DFT code, with the learned potential PET-MAD choosing the steps, 2 runs (116 atoms): 463 to 5,169 s each on 16 vCPUs (AMD EPYC).", "rev-vdW-DF2 relaxation of a slab in our DFT code (108 atoms): 32 s on 16 vCPUs (AMD EPYC).", "rev-vdW-DF2 single point on a slab in our DFT code, with a search for lower electronic states, 2 runs (108 atoms): 19 to 245 s each on 16 vCPUs (AMD EPYC).", "r²SCAN+rVV10 single point on a slab in our DFT code, with a search for lower electronic states (108 atoms): 115 s on 16 vCPUs (AMD EPYC).", "optB88-vdW single point on a slab in our DFT code, with a search for lower electronic states (108 atoms): 45 s on 16 vCPUs (AMD EPYC).", "RPBE single point on a slab in our DFT code, with a search for lower electronic states (108 atoms): 34 s on 16 vCPUs (AMD EPYC).", "searches for saddles and their ends with a learned potential, and not DFT (116 atoms): 29 s on one shared H100.", "rev-vdW-DF2 single point on a slab in our DFT code, with a search for lower electronic states (116 atoms): 274 s on 32 vCPUs (AMD EPYC).", "r²SCAN+rVV10 single point on a slab in our DFT code, with a search for lower electronic states (116 atoms): 233 s on 32 vCPUs (AMD EPYC).", "optB88-vdW single point on a slab in our DFT code, with a search for lower electronic states (116 atoms): 292 s on 32 vCPUs (AMD EPYC).", "RPBE single point on a slab in our DFT code, with a search for lower electronic states (116 atoms): 163 s on 32 vCPUs (AMD EPYC).", "rev-vdW-DF2 force constants of an adsorbate by finite differences in our DFT code, 2 runs (116 atoms): 826 to 979 s each on 16 vCPUs (AMD EPYC)."]}